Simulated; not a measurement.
{"formula": "TiNb2Sn", "space_group": "Ama2", "property": "orbital make-up of the electronic states", "method": {"name": "r²SCAN, with Löwdin's projections of the states", "program": "our DFT code", "known_error": "In our tests on 61 crystals, our DFT code and VASP agreed within 0.05 eV on a centre and 1 point on a share nine times in ten, but another choice of orbitals often changes a share by 10 to 60% of itself, and typically moves a centre by 0.1 eV, or by 0.3 for an early metal's d and 0.7 for a metal's p."}, "notes": ["Our DFT code projects the states on free atoms' orbitals, made orthogonal by Löwdin's method, and our own script averages over energy, so counts and shares are approximate.", "A shell's centre is the mean energy of the middle 80% of its filled states, over all its element's atoms, and its marks are the means around their 10% and 90% points. Its count includes its share of the bonds, so a formally empty shell has one too.", "Energies are from the Fermi level, and states are counted down to −17 eV. A shell may have gaps between its marks, so its centre is a mean and needn't be a level. Weight in a distant band can pull a mark far out, and the centre too.", "Densities of states are of both spins, and are converged to about 5%, except beside narrow peaks and in dips. Those at the Fermi level are averaged over about 0.1 eV, so beside a steep edge they take in its tail.", "The rest of the states lies in shells that aren't named, such as most elements' outer s, or in no orbital, as between the atoms. Most metals' empty p shells aren't projected on, so their neighbours' counts and shares take in part of that weight.", "These states are calculated without spin–orbit coupling, which would split Sn 5p."], "caution": "The crystal's structure or ground state is in some doubt; see the notes after the results.", "structure": {"cell": {"a": 5.248, "b": 7.466, "c": 7.524}, "sites": [["Ti", "4b", 0.25, 0.1304, 0], ["Nb", "4a", 0, 0, 0.3899], ["Nb", "4b", 0.25, 0.3791, 0.2566], ["Sn", "4b", 0.25, 0.2565, 0.6318]], "relaxed_in": "r²SCAN", "starting_structure": "a calculated one from the Open Quantum Materials Database"}, "values": {"filled_shells": {"Ti 3d": {"electrons_per_atom": 2.8, "centre_eV": -1.35, "lower_mark_eV": -3.4, "upper_mark_eV": -0.2}, "Nb 4d": {"electrons_per_atom": 4.4, "centre_eV": -1.75, "lower_mark_eV": -4.1, "upper_mark_eV": -0.3}, "Sn 5s": {"electrons_per_atom": 1.2, "centre_eV": -8.33, "lower_mark_eV": -9.0, "upper_mark_eV": -5.9}, "Sn 5p": {"electrons_per_atom": 3.0, "centre_eV": -3.16, "lower_mark_eV": -4.7, "upper_mark_eV": -1.1}}, "states_at_the_fermi_level_per_eV_per_atom": 1.27, "mean_states_per_eV_per_atom_in_ranges_from_the_fermi_level": {"−1.5 to 0 eV": 1.08, "−0.3 to 0 eV": 1.28, "0 to 0.3 eV": 1.15, "0 to 1.5 eV": 0.66}, "shares_at_the_fermi_level_percent": {"Nb 4d": 55, "Ti 3d": 29, "Sn 5p": 6, "Sn 5s": 1, "the rest": 9}, "states_at_the_fermi_level_per_eV_per_atom_of_its_element": {"Ti 3d": 1.49, "Nb 4d": 1.4, "Sn 5s": 0.03, "Sn 5p": 0.3}}, "ground_state": {"method": "r²SCAN", "program": "our DFT code", "energy_above_hull_meV_per_atom": 37, "magnetic_order": "antiferromagnetic", "kind_of_order_is_decided_in_this_method": false}, "notes_on_the_results": {"notes": ["Within 1.5 eV of the Fermi level the density of states, per eV and atom and averaged over about 0.1 eV, is highest (1.34) at −0.35 eV. It stays above half of that from −2.12 to +0.42 eV, which reaches beyond those 1.5 eV. Within 1.5 eV of the Fermi level it is lowest (0.34) at +0.65 eV.", "The remaining notes are on the crystal's structure and ground state.", "The magnetic order is undecided, since the lowest states are too close to rank with confidence. DFT often gives a metal weak moments that the real one lacks, so this one's may not be real."]}, "run_times": {"this_property": ["Our DFT code, r²SCAN single point with density of states (32 atoms, 105 k-points, 585-point k-mesh for the density of states, spin-polarised): 18 min on 16 vCPUs (Intel Xeon)."]}}